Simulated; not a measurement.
{"material": "amorphous SiO₂/largely crystalline HfO₂ with an oxide layer of 75% P and 25% Y", "family": "dipole layers between amorphous silica and largely crystalline hafnia", "design": {"dopant": "P", "codopant": "Y", "share": 25}, "added_cations_1e14_per_cm2": {"P": 5.44, "Y": 1.81}, "method": "Learned potentials made this structure. NEP89 quenched the two films, and PET-MAD relaxed them, and then, with every mass set to 25 u, melted the middle of the stack at 5000 K, held it at 3200 K for 4.5 ps, cooled it to 1400 K in 9 ps and then to 100 K, and relaxed it. r²SCAN at 500 eV (PAW, Γ point, dipole correction) then relaxed it for up to 12 steps, towards 0.12 eV/Å. Atoms tagged 0 stayed where the potentials put them, and those tagged 2 moved as one body. The undoped stacks' and crystalline oxides' values were calculated beforehand in the DFT code, with the same PAW files. A threshold shift is the vacuum step of a blank, which is the same stack with a layer of HfO₂, less this stack's. Each film's order is measured by the strongest Bragg peak of its outermost 12 cations, which is 1 in a perfect crystal. With only that many atoms, even a glass has a sizeable peak by chance. They are mostly atoms that are held during the melt, so either film can be less ordered nearer the layer. A cell counts only if a chain of bonds to oxygen joins the silica to the hafnia. By our own rule, a bond is within 1.25 times the sum of two covalent radii, or 3.1 Å for Ag, Cd, Hg, Tl, Pb, Bi and Po. This test wasn't applied to the blank's cells, or to those of the check against measurements. In trials with P alone, no chain of bonds joined the silica to the hafnia in 3 of 16 cells. The shift of such a cell is that of two separate faces with the oxide between them, and not of a bonded gate stack.", "check_against_measurements": "This method missed its check: for six elements, differences between mean shifts were 0.32 V off, where 0.25 was allowed and predicting no change gives 0.44. That supports a large change's direction, and not its size. The other quantities are unchecked. No measured shift was compared for P. Measured with Y alone, in other stacks: −0.14 V for 0.1 nm of its oxide, and −0.22 V for 0.7 nm (Zheng et al., IEEE Transactions on Electron Devices, 2022).", "limits": "There is no silicon channel, gate metal or fixed charge, and the layer was put at the interface by hand. The potentials have no explicit long-range electrostatics. PET-MAD's energies favour large dipoles more than r²SCAN's do, so it probably exaggerates differences between layers. The slab's free faces can set its gap. The melt's height is fixed by an assumed volume for each oxide, which the added thickness mostly repeats.", "zero_of_the_shifts": "The blank only adds HfO₂ to HfO₂, which should shift nothing, yet its vacuum step lies 0.26 ± 0.05 V from that of the stack with no layer, for an unknown cause. So the zero of these shifts is unsure by about that much, and those from the blank were mostly more negative than the measured ones.", "threshold_shift_of_all_cells_V": {"mean": -0.42, "standard_error": 0.111, "cells": 114, "mean_from_the_stack_with_no_layer": -0.139}, "r2SCAN": {"vacuum_step_hafnia_less_silica_eV": -1.24, "slab_gap_eV": 4.104, "highest_filled_state_shares": {"O": 0.96, "Si": 0.0, "Hf": 0.04, "P": 0.0, "Y": 0.0}, "lowest_empty_state_shares": {"O": 0.4, "Si": 0.0, "Hf": 0.58, "P": 0.01, "Y": 0.01}, "threshold_shift_V": -0.352, "largest_force_left_eV_per_angstrom": 0.066, "dopants": {"P": {"effective_coordination_number": 3.85, "oxygen_bond_angstrom": 1.536, "share_of_its_oxygens_on_Si": 0.05, "share_of_its_oxygens_on_Hf": 0.62}, "Y": {"effective_coordination_number": 5.02, "oxygen_bond_angstrom": 2.259, "share_of_its_oxygens_on_Si": 0.09, "share_of_its_oxygens_on_Hf": 0.55}}, "strongest_Bragg_peak_of_the_outermost": {"Hf": 1.0, "Si": 0.46}, "fewest_bonds_to_cut_to_part_the_films": 2, "Si_O_Si_bridges": 47, "oxygens_on_one_Si": 2, "O_O_bonds": 0}, "structure_from_the_learned_potentials": {"cell_angstrom": [10.5, 10.5, 30.0], "elements": "O O O Si O Si O Si O O O Si Si O Si O Si O O Si O O O Si Si O O O Si Si O Si O Si O Si O Si O Si O O Si O Si O O O O Si O O O O O O O O O O Si O Si O Si O O O O O Si O O O O O Hf O Hf Hf Hf Hf O O O O Hf O O Hf O O Hf O O Hf O O Hf O O O Hf O O O O Hf O Hf Hf O O O Hf O Hf O Hf O Hf O O Hf O O O O O O O O O O Hf Hf O Hf O Hf O O Hf O O P O Y O O O O O O P O P O O P Y P O O O P O O O O", "tags": "00010110010111000001011011011100011010101001101101001010110000110101000111112111221121212222221222112111212122122211121211122221211211212212211211111111111111111111111111", "positions_angstrom": [[5.747, 2.725, 7.59], [1.735, 3.892, 5.622], [0.318, 4.396, 7.768], [6.239, 3.068, 9.105], [6.294, 5.914, 7.45], [4.737, 3.826, 11.594], [1.423, 3.889, 10.025], [0.259, 4.372, 6.141], [9.318, 0.576, 5.36], [8.222, 5.354, 12.23], [5.131, 6.697, 5.355], [9.753, 8.754, 11.186], [0.606, 5.03, 9.212], [0.665, 2.196, 11.928], [8.843, 1.992, 6.02], [10.344, 5.91, 5.738], [7.461, 5.685, 8.552], [9.013, 8.357, 6.0], [1.593, 8.544, 7.724], [6.848, 8.01, 10.548], [6.5, 4.325, 5.399], [5.658, 8.845, 9.814], [10.023, 10.157, 12.003], [5.953, 2.95, 6.001], [1.597, 7.993, 9.229], [6.544, 7.501, 12.068], [3.918, 0.04, 8.587], [9.786, 5.405, 10.116], [9.742, 5.723, 11.726], [4.268, 8.948, 8.961], [9.634, 3.344, 5.53], [9.035, 6.769, 6.202], [1.346, 0.962, 8.392], [1.453, 3.62, 11.623], [5.711, 2.69, 12.248], [6.416, 5.857, 5.821], [0.379, 8.664, 10.031], [2.049, 9.017, 6.241], [6.702, 1.793, 10.016], [10.226, 0.905, 8.423], [7.071, 6.576, 9.819], [4.352, 7.884, 7.693], [3.193, 3.701, 6.35], [1.49, 6.383, 9.157], [6.764, 5.993, 12.628], [0.735, 9.336, 5.384], [3.027, 8.417, 9.882], [5.411, 5.187, 12.205], [9.304, 1.963, 7.589], [6.83, 1.615, 11.656], [8.743, 6.346, 7.775], [9.842, 10.011, 7.696], [0.507, 4.817, 12.309], [4.4, 3.028, 5.437], [8.248, 8.835, 10.556], [3.531, 5.275, 6.831], [5.015, 3.773, 9.973], [3.106, 3.668, 11.985], [7.236, 1.981, 5.685], [2.794, 10.474, 6.349], [9.833, 9.723, 6.096], [7.792, 6.409, 5.247], [9.874, 1.237, 11.525], [8.438, 1.864, 12.013], [3.943, 6.858, 6.457], [9.776, 1.124, 9.928], [7.516, 4.09, 8.869], [9.916, 7.337, 12.015], [2.828, 7.73, 5.644], [3.059, 2.506, 7.472], [2.815, 0.906, 7.702], [4.632, 8.478, 14.174], [1.833, 0.167, 20.846], [4.78, 9.807, 16.821], [8.257, 1.11, 15.24], [6.82, 6.079, 14.284], [0.454, 5.601, 24.323], [2.787, 2.108, 16.419], [7.36, 2.559, 16.688], [0.494, 1.813, 20.561], [2.205, 8.266, 23.218], [7.452, 5.602, 24.323], [9.69, 0.264, 20.109], [9.13, 6.192, 19.186], [7.454, 6.854, 22.74], [7.316, 0.982, 17.969], [9.203, 8.265, 23.221], [4.237, 0.586, 19.143], [7.451, 4.13, 22.935], [5.7, 3.014, 23.225], [0.452, 9.38, 22.935], [9.201, 4.454, 24.75], [7.454, 0.349, 24.329], [7.451, 1.603, 22.747], [7.752, 8.396, 18.875], [0.453, 0.348, 24.329], [5.708, 9.702, 24.751], [2.203, 4.452, 24.753], [3.554, 1.371, 20.76], [2.235, 2.824, 21.082], [7.456, 9.383, 22.932], [5.785, 7.968, 21.013], [8.908, 4.206, 19.194], [5.701, 1.634, 15.816], [5.698, 1.646, 24.702], [9.316, 3.03, 17.496], [2.201, 6.894, 24.691], [0.755, 2.49, 17.062], [5.703, 6.897, 24.693], [3.952, 5.602, 24.321], [5.571, 4.069, 19.64], [3.949, 4.128, 22.933], [9.201, 9.7, 24.753], [9.204, 1.644, 24.702], [0.487, 9.087, 20.44], [5.271, 2.694, 20.971], [7.662, 7.142, 20.517], [2.2, 1.642, 24.704], [9.233, 7.309, 17.518], [5.7, 4.456, 24.747], [4.35, 1.34, 17.344], [4.28, 5.497, 20.019], [3.923, 8.177, 18.628], [2.201, 3.011, 23.228], [0.452, 6.853, 22.738], [3.953, 6.854, 22.738], [2.205, 9.7, 24.748], [10.384, 8.757, 18.576], [9.205, 6.895, 24.695], [9.3, 8.174, 21.141], [2.154, 8.017, 20.999], [0.453, 1.602, 22.746], [1.284, 1.754, 18.762], [7.168, 5.19, 20.326], [9.201, 3.014, 23.227], [3.975, 7.272, 20.567], [3.95, 1.603, 22.746], [5.706, 8.266, 23.219], [7.132, 3.69, 18.358], [3.955, 0.349, 24.329], [3.957, 9.382, 22.935], [9.452, 3.143, 20.785], [8.667, 10.177, 18.448], [0.453, 4.128, 22.936], [2.82, 5.548, 17.743], [8.95, 8.727, 15.097], [10.035, 0.57, 16.976], [3.687, 4.245, 16.193], [3.014, 8.178, 16.15], [0.221, 1.837, 15.054], [0.65, 4.404, 18.604], [9.678, 7.44, 15.283], [4.596, 3.209, 18.041], [0.575, 6.549, 17.268], [4.208, 8.46, 17.202], [5.118, 7.378, 16.437], [1.338, 5.284, 17.536], [7.767, 6.114, 16.626], [10.023, 9.889, 14.762], [9.737, 0.777, 15.458], [6.168, 10.296, 14.419], [7.162, 5.217, 15.544], [8.418, 9.069, 16.542], [5.861, 4.573, 16.054], [8.05, 4.018, 15.244], [4.096, 7.458, 15.124], [6.388, 0.272, 12.412], [7.807, 8.873, 14.145], [1.333, 4.351, 16.255], [3.664, 6.097, 14.731]]}, "structure_after_r2SCAN": {"cell_angstrom": [10.5, 10.5, 30.0], "elements": "O O O Si O Si O Si O O O Si Si O Si O Si O O Si O O O Si Si O O O Si Si O Si O Si O Si O Si O Si O O Si O Si O O O O Si O O O O O O O O O O Si O Si O Si O O O O O Si O O O O O Hf O Hf Hf Hf Hf O O O O Hf O O Hf O O Hf O O Hf O O Hf O O O Hf O O O O Hf O Hf Hf O O O Hf O Hf O Hf O Hf O O Hf O O O O O O O O O O Hf Hf O Hf O Hf O O Hf O O P O Y O O O O O O P O P O O P Y P O O O P O O O O", "tags": "00010110010111000001011011011100011010101001101101001010110000110101000111112111221121212222221222112111212122122211121211122221211211212212211211111111111111111111111111", "positions_angstrom": [[5.747, 2.725, 7.59], [1.735, 3.892, 5.622], [0.318, 4.396, 7.768], [6.244, 3.061, 9.1], [6.294, 5.914, 7.45], [4.718, 3.772, 11.567], [1.414, 3.876, 10.019], [0.259, 4.372, 6.141], [9.318, 0.576, 5.36], [8.216, 5.334, 12.196], [5.131, 6.697, 5.355], [9.746, 8.734, 11.183], [0.611, 5.028, 9.21], [0.644, 2.177, 11.916], [8.843, 1.992, 6.02], [10.344, 5.91, 5.738], [7.461, 5.685, 8.552], [9.013, 8.357, 6.0], [1.593, 8.544, 7.724], [6.833, 7.995, 10.549], [6.5, 4.325, 5.399], [5.654, 8.836, 9.81], [10.008, 10.138, 12.001], [5.953, 2.95, 6.001], [1.596, 7.987, 9.228], [6.506, 7.456, 12.054], [3.918, 0.04, 8.587], [9.789, 5.405, 10.105], [9.738, 5.709, 11.716], [4.264, 8.947, 8.959], [9.634, 3.344, 5.53], [9.035, 6.769, 6.202], [1.346, 0.962, 8.392], [1.437, 3.595, 11.612], [5.677, 2.619, 12.217], [6.416, 5.857, 5.821], [0.373, 8.65, 10.028], [2.049, 9.017, 6.241], [6.71, 1.776, 9.987], [10.226, 0.905, 8.423], [7.066, 6.566, 9.817], [4.352, 7.884, 7.693], [3.193, 3.701, 6.35], [1.501, 6.376, 9.152], [6.746, 5.942, 12.593], [0.735, 9.336, 5.384], [3.023, 8.418, 9.88], [5.407, 5.126, 12.164], [9.304, 1.963, 7.589], [6.814, 1.565, 11.624], [8.743, 6.346, 7.775], [9.842, 10.011, 7.696], [0.499, 4.798, 12.296], [4.4, 3.028, 5.437], [8.238, 8.808, 10.563], [3.531, 5.275, 6.831], [5.002, 3.739, 9.951], [3.091, 3.622, 11.968], [7.236, 1.981, 5.685], [2.794, 10.474, 6.349], [9.833, 9.723, 6.096], [7.792, 6.409, 5.247], [9.854, 1.214, 11.524], [8.412, 1.83, 12.001], [3.943, 6.858, 6.457], [9.77, 1.098, 9.926], [7.516, 4.09, 8.869], [9.917, 7.319, 12.012], [2.828, 7.73, 5.644], [3.059, 2.506, 7.472], [2.815, 0.906, 7.702], [4.605, 8.269, 14.112], [1.748, -0.091, 20.743], [4.802, 9.571, 16.766], [8.221, 0.9, 15.136], [6.784, 5.954, 14.251], [0.361, 5.332, 24.225], [2.735, 1.891, 16.339], [7.293, 2.372, 16.55], [0.396, 1.552, 20.473], [2.112, 7.996, 23.12], [7.36, 5.333, 24.225], [9.597, 0.006, 20.039], [9.075, 5.971, 19.084], [7.361, 6.585, 22.641], [7.248, 0.778, 17.833], [9.11, 7.996, 23.123], [4.108, 0.356, 19.019], [7.358, 3.861, 22.837], [5.607, 2.745, 23.127], [0.359, 9.111, 22.837], [9.108, 4.185, 24.652], [7.361, 0.08, 24.231], [7.358, 1.334, 22.649], [7.671, 8.172, 18.788], [0.36, 0.079, 24.231], [5.615, 9.433, 24.652], [2.11, 4.183, 24.654], [3.461, 1.11, 20.669], [2.147, 2.553, 20.988], [7.363, 9.114, 22.834], [5.692, 7.697, 20.923], [8.852, 3.982, 19.072], [5.648, 1.401, 15.682], [5.605, 1.377, 24.603], [9.257, 2.843, 17.354], [2.108, 6.625, 24.592], [0.702, 2.282, 16.97], [5.61, 6.628, 24.595], [3.859, 5.332, 24.223], [5.527, 3.805, 19.541], [3.856, 3.859, 22.835], [9.108, 9.431, 24.655], [9.112, 1.375, 24.603], [0.405, 8.828, 20.358], [5.196, 2.434, 20.864], [7.574, 6.9, 20.414], [2.107, 1.373, 24.606], [9.201, 7.093, 17.44], [5.607, 4.187, 24.649], [4.303, 1.104, 17.235], [4.227, 5.225, 19.919], [3.931, 7.927, 18.562], [2.108, 2.742, 23.13], [0.36, 6.584, 22.64], [3.86, 6.585, 22.64], [2.112, 9.43, 24.65], [10.31, 8.541, 18.481], [9.112, 6.626, 24.597], [9.207, 7.918, 21.045], [2.069, 7.755, 20.894], [0.36, 1.332, 22.648], [1.168, 1.524, 18.671], [7.115, 4.94, 20.209], [9.108, 2.744, 23.129], [3.89, 6.986, 20.487], [3.857, 1.334, 22.648], [5.613, 7.996, 23.121], [7.088, 3.436, 18.256], [3.862, 0.08, 24.23], [3.864, 9.112, 22.836], [9.375, 2.902, 20.656], [8.566, 9.962, 18.37], [0.36, 3.859, 22.838], [2.786, 5.318, 17.633], [8.899, 8.515, 15.02], [9.959, 0.364, 16.91], [3.665, 4.015, 16.092], [3.016, 7.969, 16.099], [0.189, 1.591, 14.969], [0.613, 4.175, 18.466], [9.61, 7.219, 15.187], [4.587, 2.971, 17.903], [0.542, 6.329, 17.16], [4.222, 8.228, 17.142], [5.108, 7.14, 16.366], [1.305, 5.062, 17.407], [7.735, 5.868, 16.572], [9.994, 9.66, 14.722], [9.69, 0.555, 15.389], [6.12, 10.102, 14.301], [7.148, 5.017, 15.45], [8.35, 8.845, 16.457], [5.854, 4.33, 15.936], [8.031, 3.834, 15.094], [4.077, 7.244, 15.056], [6.379, 0.19, 12.319], [7.79, 8.701, 14.04], [1.306, 4.137, 16.129], [3.631, 5.891, 14.657]]}, "notes_on_the_results": {"note": "This is one small cell. Its step scatters from cell to cell by 0.6 to 1.2 V, depending on the layer, so only the mean of many is a prediction. A state's shares are as the DFT code divides it among the atoms, and another division would give other shares. In 26 of the 114 cells in the mean, cutting 3 bonds or fewer would part the two films. The other 88 have a mean shift of −0.44 ± 0.13 V."}, "run_times": ["melt and quench of 2 cells with the learned potential PET-MAD, 64 runs (170 atoms): 2,610 to 5,539 s each on 4 vCPUs (AMD EPYC, Intel Xeon).", "r²SCAN relaxation, 128 runs (170 atoms): 126 to 662 s each on 16 vCPUs (AMD EPYC, Intel Xeon).", "HSE06 single point, 3 runs (170 atoms): 481 to 887 s each on 16 vCPUs (AMD EPYC, Intel Xeon)."]}